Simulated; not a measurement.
{"formula": "Ba3LaBiS6", "space_group": "R-3c", "property": "infrared spectrum", "method": {"name": "r²SCAN+rVV10, from the harmonic vibrations at Γ and the Born charges, with the response to a field in r²SCAN", "program": "dft", "known_error": "In our tests of r²SCAN on 200 measured infrared and Raman lines of 41 crystals, half of the frequencies were within 1.6% and nine in ten within 7%, soft ones worst, but no intensity was compared with a measurement."}, "notes": ["By symmetry, the optical modes are 4A1g + 10Eg, seen in Raman spectra alone; 6A2u + 11Eu, seen in infrared spectra alone; and 5A1u + 6A2g, seen in neither.", "Only a few kinds of bond are examined in naming a mode's motion, so it may also stretch others.", "The lines are at their harmonic, transverse frequencies. Stability away from Γ wasn't calculated. Intensities are areas, averaged over directions and for a mole of the formula as it's written. A relative one has the largest as 100, and is null where symmetry forbids the line. Brackets give the direction of the field that is absorbed. Only the main shares of the kinetic energy are given.", "The values leave out spin–orbit coupling.", "The remaining notes are on the crystal's structure and ground state.", "Without spin–orbit coupling, the gap in r²SCAN+rVV10 of a compound of Pb, Bi or Po can be far wider than the real one, as it is in PbTe and Bi₂Te₃.", "With spin–orbit coupling a gap in r²SCAN+rVV10 is usually too narrow, so it needn't be nearer the real one than the gap without."], "structure": {"cell": {"a": 12.252, "c": 14.537}, "sites": [["Ba", "18e", 0.3806, 0, 0.25], ["La", "6a", 0, 0, 0.25], ["Bi", "6b", 0, 0, 0], ["S", "36f", 0.0273, 0.1911, 0.3822]], "relaxed_in": "r²SCAN+rVV10", "starting_structure": "a guess, made by putting other elements into another crystal's structure, and relaxing or resizing it with learned potentials"}, "values": {"infrared_active_lines": 17, "strongest_line_cm-1": 149, "its_intensity_km_per_mol": 2211, "total_intensity_km_per_mol": 5490, "highest_polar_longitudinal_frequency_cm-1": 292, "lines": [{"frequency_cm-1": 59, "symmetry": "Eg", "relative_intensity": null, "raman_active": true, "kinetic_energy": "La 48%, Ba 34%, S 17%"}, {"frequency_cm-1": 60, "symmetry": "Eu (⊥ c)", "relative_intensity": 0, "raman_active": false, "kinetic_energy": "Bi 56%, Ba 30%"}, {"frequency_cm-1": 66, "symmetry": "A2u (∥ c)", "relative_intensity": 3, "raman_active": false, "kinetic_energy": "Ba 53%, Bi 34%"}, {"frequency_cm-1": 68, "symmetry": "A2g", "relative_intensity": null, "raman_active": false, "kinetic_energy": "Ba 92%"}, {"frequency_cm-1": 68, "symmetry": "Eu (⊥ c)", "relative_intensity": 0, "raman_active": false, "kinetic_energy": "Ba 72%, Bi 18%"}, {"frequency_cm-1": 71, "symmetry": "Eg", "relative_intensity": null, "raman_active": true, "kinetic_energy": "Ba 98%"}, {"frequency_cm-1": 72, "symmetry": "A1g", "relative_intensity": null, "raman_active": true, "kinetic_energy": "Ba 96%"}, {"frequency_cm-1": 77, "symmetry": "A2u (∥ c)", "relative_intensity": 0, "raman_active": false, "kinetic_energy": "Ba 88%"}, {"frequency_cm-1": 79, "symmetry": "A1u", "relative_intensity": null, "raman_active": false, "kinetic_energy": "Ba 51%, Bi 45%"}, {"frequency_cm-1": 80, "symmetry": "Eu (⊥ c)", "relative_intensity": 2, "raman_active": false, "kinetic_energy": "Bi 40%, La 30%, Ba 23%"}, {"frequency_cm-1": 85, "symmetry": "Eg", "relative_intensity": null, "raman_active": true, "kinetic_energy": "Ba 85%"}, {"frequency_cm-1": 87, "symmetry": "A2g", "relative_intensity": null, "raman_active": false, "kinetic_energy": "Ba 76%, La 19%"}, {"frequency_cm-1": 101, "symmetry": "Eu (⊥ c)", "relative_intensity": 5, "raman_active": false, "kinetic_energy": "Ba 58%, La 22%"}, {"frequency_cm-1": 106, "symmetry": "Eu (⊥ c)", "relative_intensity": 18, "raman_active": false, "kinetic_energy": "Ba 64%, Bi 25%"}, {"frequency_cm-1": 108, "symmetry": "A2u (∥ c)", "relative_intensity": 3, "raman_active": false, "kinetic_energy": "S 97%"}, {"frequency_cm-1": 110, "symmetry": "Eg", "relative_intensity": null, "raman_active": true, "kinetic_energy": "Ba 77%, S 15%"}, {"frequency_cm-1": 112, "symmetry": "A1u", "relative_intensity": null, "raman_active": false, "kinetic_energy": "Ba 44%, Bi 42%"}, {"frequency_cm-1": 116, "symmetry": "A2g", "relative_intensity": null, "raman_active": false, "kinetic_energy": "S 53%, La 32%, Ba 15%"}, {"frequency_cm-1": 125, "symmetry": "A2g", "relative_intensity": null, "raman_active": false, "kinetic_energy": "S 73%"}, {"frequency_cm-1": 130, "symmetry": "A1u", "relative_intensity": null, "raman_active": false, "kinetic_energy": "S 91%"}, {"frequency_cm-1": 131, "symmetry": "A1g", "relative_intensity": null, "raman_active": true, "kinetic_energy": "S 96%"}, {"frequency_cm-1": 138, "symmetry": "Eu (⊥ c)", "relative_intensity": 6, "raman_active": false, "kinetic_energy": "S 84%"}, {"frequency_cm-1": 140, "symmetry": "A2u (∥ c)", "relative_intensity": 3, "raman_active": false, "kinetic_energy": "Bi 38%, La 36%, S 23%"}, {"frequency_cm-1": 145, "symmetry": "Eg", "relative_intensity": null, "raman_active": true, "kinetic_energy": "S 94%"}, {"frequency_cm-1": 149, "symmetry": "A2u (∥ c)", "relative_intensity": 100, "raman_active": false, "kinetic_energy": "S 75%"}, {"frequency_cm-1": 149, "symmetry": "Eu (⊥ c)", "relative_intensity": 7, "raman_active": false, "kinetic_energy": "S 94%"}, {"frequency_cm-1": 150, "symmetry": "Eu (⊥ c)", "relative_intensity": 17, "raman_active": false, "kinetic_energy": "S 90%"}, {"frequency_cm-1": 166, "symmetry": "Eg", "relative_intensity": null, "raman_active": true, "kinetic_energy": "S 85%"}, {"frequency_cm-1": 185, "symmetry": "Eg", "relative_intensity": null, "raman_active": true, "kinetic_energy": "S 91%", "motion": "stretches La–S"}, {"frequency_cm-1": 190, "symmetry": "Eg", "relative_intensity": null, "raman_active": true, "kinetic_energy": "S 94%", "motion": "stretches La–S"}, {"frequency_cm-1": 194, "symmetry": "Eu (⊥ c)", "relative_intensity": 3, "raman_active": false, "kinetic_energy": "S 93%", "motion": "stretches La–S"}, {"frequency_cm-1": 199, "symmetry": "A2g", "relative_intensity": null, "raman_active": false, "kinetic_energy": "S 69%, La 30%", "motion": "stretches La–S"}, {"frequency_cm-1": 207, "symmetry": "Eu (⊥ c)", "relative_intensity": 54, "raman_active": false, "kinetic_energy": "S 87%", "motion": "stretches Bi–S and La–S"}, {"frequency_cm-1": 209, "symmetry": "A2u (∥ c)", "relative_intensity": 0, "raman_active": false, "kinetic_energy": "S 81%", "motion": "stretches La–S and Bi–S"}, {"frequency_cm-1": 211, "symmetry": "A1u", "relative_intensity": null, "raman_active": false, "kinetic_energy": "S 92%", "motion": "stretches Bi–S"}, {"frequency_cm-1": 243, "symmetry": "A1g", "relative_intensity": null, "raman_active": true, "kinetic_energy": "S 100%", "motion": "stretches La–S"}, {"frequency_cm-1": 244, "symmetry": "Eu (⊥ c)", "relative_intensity": 26, "raman_active": false, "kinetic_energy": "S 92%", "motion": "stretches Bi–S and La–S"}, {"frequency_cm-1": 259, "symmetry": "A1u", "relative_intensity": null, "raman_active": false, "kinetic_energy": "S 99%", "motion": "stretches La–S"}, {"frequency_cm-1": 260, "symmetry": "Eg", "relative_intensity": null, "raman_active": true, "kinetic_energy": "S 99%", "motion": "stretches Bi–S"}, {"frequency_cm-1": 271, "symmetry": "Eg", "relative_intensity": null, "raman_active": true, "kinetic_energy": "S 98%", "motion": "stretches Bi–S"}, {"frequency_cm-1": 283, "symmetry": "A2g", "relative_intensity": null, "raman_active": false, "kinetic_energy": "S 99%", "motion": "stretches Bi–S"}, {"frequency_cm-1": 297, "symmetry": "A1g", "relative_intensity": null, "raman_active": true, "kinetic_energy": "S 100%", "motion": "stretches Bi–S"}]}, "ground_state": {"method": "r²SCAN+rVV10", "program": "dft", "energy_above_hull_meV_per_atom": 0, "magnetic_order": "none"}, "notes_on_the_results": {"notes": ["The Born charges, as means over directions and each element's atoms, are 2.79 for Ba, 3.49 for La, 4.48 for Bi and −2.72 for S. A line's dipole needn't follow from the mean Born charges, since their principal values run from 2.32 to 5.83 for La, from 3.78 to 5.89 for Bi and from −3.68 to −1.84 for S."]}, "run_times": {"this_property": ["r²SCAN+rVV10 finite-difference Γ-point phonons with their ground state (22 atoms, 32 k-points): 1.8 min on 16 vCPUs (AMD EPYC).", "r²SCAN DFPT permittivity and Born charges with their ground state (22 atoms, 32 k-points, further k-points of its own for the field's response): 46 s on 16 vCPUs (AMD EPYC).", "Together these used 42 vCPU-minutes."]}}